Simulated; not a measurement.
{"formula": "Sr2LaMoO6", "space_group": "P2_1/c", "property": "refractive index and optical absorption", "method": {"name": "r²SCAN+U by independent particles, moved to HSE06's gap, without excitons, local fields, phonons or spin–orbit coupling", "program": "dft", "known_error": "We have no test on magnets, and in our tests on 54 other crystals with direct gaps over 1.2 eV, it missed the refractive index measured below the gap by 3% on average."}, "notes": ["In a magnet one shift for all transitions is crude, and those within an ion's own shell, which colour many such crystals, are missing. r²SCAN+U misplaces the f levels of La, so the transitions from or to them are unreliable.", "The onsets share the error of HSE06's gap. In our one test on a magnet of a 4d or 5d metal HSE06's gap was about 2 eV wider than the measured one, and in 44 magnetic insulators of 3d metals it missed by 0.7 eV on average.", "The remaining notes are on the crystal's structure and ground state.", "The gap in r²SCAN+U may be too narrow, but a U on Mo or W can also open a gap in a crystal that is really a metal.", "r²SCAN+U can choose the wrong magnetic order, or give one to a crystal that really has none.", "A U can give moments to a compound with one d electron that really has none, as it does the metal SrVO₃, and VO₂, whose ions really pair."], "caution": "Some of these results are doubtful; see the notes after them.", "structure": {"cell": {"a": 5.903, "b": 6.074, "c": 10.156, "beta": 125.03}, "sites": [["Sr", "4e", 0.2688, 0.0461, 0.749], ["La", "2a", 0, 0, 0], ["Mo", "2d", 0.5, 0, 0.5], ["O", "4e", 0.1809, 0.0362, 0.2827], ["O", "4e", 0.281, 0.6928, 0.0503], ["O", "4e", 0.3756, 0.2311, 0.0623]], "relaxed_in": "r²SCAN+U (U = 2.7 eV on Mo)", "starting_structure": "a calculated one from the Alexandria database"}, "values": {"refractive_index_at_long_wavelengths": 2.15, "electronic_permittivity": 4.61, "refractive_index_at_589_nm": 2.22, "refractive_index_at_589_nm_by_polarisation": {"at 27° from c": 2.18, "at 20° from b": 2.22, "at 53° from a": 2.26}, "birefringence_at_long_wavelengths": 0.058, "birefringence_at_589_nm": 0.076, "abbe_number": null, "onset_of_direct_absorption_at_1_per_μm_eV": 2.02, "onset_above_band_gap_eV": 0.46, "onset_of_direct_absorption_at_10_per_μm_eV": 3.29, "direct_absorption_at_589_nm_per_μm": 0.86, "efficiency_of_an_ideal_solar_cell_0.5_μm_thick_by_direct_absorption_percent": 11.4}, "ground_state": {"method": "r²SCAN+U", "program": "dft", "energy_above_hull_meV_per_atom": 47, "magnetic_order": "antiferromagnetic"}, "notes_on_the_results": {"notes": ["Every transition is moved up by 0.35 eV, which makes the least direct gap 1.63 eV, as in HSE06. The band gap in HSE06 is 1.56 eV, and without phonons nothing is absorbed between the two.", "The transition across r²SCAN+U's least direct gap is forbidden or nearly so: its Kane energy 2|p|²/m is under 0.01 eV. The first transition at that point whose mean Kane energy is 1 eV or more lies 2.64 eV higher.", "Direct absorption that is under 1 per μm, but can still matter in a thick piece, begins at the least direct gap of 1.63 eV.", "Some polarisation reaches 1 per μm at 1.81 eV, and each has done so by 2.54 eV. But they don't all reach it at once until 3.56 eV.", "Up to 9 eV, the mean ε₂, smoothed by 0.1 eV, has 5 peaks, of which the lowest in energy and the most prominent are 0.20 at 2.0 eV, 3.9 at 5.1 eV, 5.3 at 7.1 eV and 5.2 at 8.4 eV.", "Light of 589 nm lies above the direct gap, so the index there is the real part of a complex one, which we haven't tested and which can change fast with the wavelength. The mean index rises by 0.0698 from 656 to 486 nm, for an Abbe number of 17.5, which doesn't count, since the crystal absorbs at or near those wavelengths.", "Sunlight (AM1.5G) offers 27.0 mA/cm² above the band gap of 1.56 eV, of which a film 500 nm thick on a mirror, with no reflection at its front, absorbs 10.0 by direct transitions. With only the radiative loss of a perfect absorber with that gap, a film's efficiency would be 11.4%.", "HSE06 can hold up moments and open a false gap in a compound of a 4d or 5d metal that is really a metal, as many ruthenates and molybdates are."]}, "run_times": {"this_property": ["HSE06 single point with band energies, 2 runs (40 atoms, 18 k-points, bands at 8 k-points, spin-polarised): 69 s to 1.7 min each on 32 vCPUs (AMD EPYC).", "PBEsol+U single point, 2 runs (40 atoms, 4 k-points, spin-polarised): 22 to 26 s each on 4 vCPUs (AMD EPYC).", "PBEsol+U search for the lowest filling of the orbitals (40 atoms, 4 k-points, spin-polarised, light settings): 4.1 min on 4 vCPUs (AMD EPYC).", "r²SCAN+U single point with independent-particle optics (40 atoms, 75 k-points, 395 bands, k·p interpolation between the k-points, spin-polarised): 5.3 min on 16 vCPUs (AMD EPYC).", "r²SCAN+U single point with independent-particle optics (40 atoms, 75 k-points, 1 k-point for the optics, 160 empty bands, spin-polarised): 2.5 min on 16 vCPUs (AMD EPYC).", "Together these used 3.9 vCPU-hours."]}}